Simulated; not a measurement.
{"formula": "Cu2Au4GaSb", "space_group": "R-3m", "property": "electric field gradients and quadrupole couplings", "method": {"name": "r²SCAN", "program": "dft", "known_error": "These runs use's own PAW data, which differ from the ground state's."}, "notes": ["The gradients are for atoms at rest. Vzz is the tensor's principal value of largest size. A coupling is the size of eQVzz/h, for the isotope's tabulated quadrupole moment Q (Stone, IAEA, INDC(NDS)-0833, 2021). A site's number counts its element's sites in the structure's order.", "Spin–orbit coupling is left out, which can move the gradients at and beside Au and Sb. In our tests it moved some heavy elements' by next to nothing, and Bi's in Bi₂Se₃ by over half."], "caution": "Some of these results are doubtful; see the notes after them.", "values": {"sites": {"Cu": {"Vzz_1e21_V_per_m2": 1.77, "asymmetry": 0.0, "isotope": "63Cu", "quadrupole_coupling_size_MHz": 9.4, "highest_NQR_line_MHz": 4.7}, "Au1": {"Vzz_1e21_V_per_m2": 6.96, "asymmetry": 0.0, "Vzz_axis": "along c (towards a neighbouring Ga)", "isotope": "197Au", "quadrupole_coupling_size_MHz": 92.1, "highest_NQR_line_MHz": 46.1}, "Au2": {"Vzz_1e21_V_per_m2": 6.47, "asymmetry": 0.0, "Vzz_axis": "along c (towards a neighbouring Cu)", "isotope": "197Au", "quadrupole_coupling_size_MHz": 85.5, "highest_NQR_line_MHz": 42.8}, "Ga": {"Vzz_1e21_V_per_m2": 1.97, "asymmetry": 0.0, "isotope": "69Ga", "quadrupole_coupling_size_MHz": 8.17, "highest_NQR_line_MHz": 4.08}, "Sb": {"Vzz_1e21_V_per_m2": 18.5, "asymmetry": 0.0, "isotope": "121Sb", "quadrupole_coupling_size_MHz": 243, "highest_NQR_line_MHz": 72.8}}}, "structure": {"cell": {"a": 4.388, "c": 24.792}, "sites": [["Cu", "6c", 0, 0, 0.2596], ["Au", "6c", 0, 0, 0.1095], ["Au", "6c", 0, 0, 0.3709], ["Ga", "3a", 0, 0, 0], ["Sb", "3b", 0, 0, 0.5]], "relaxed_in": "r²SCAN", "starting_structure": "a calculated one from the Alexandria database"}, "ground_state": {"method": "r²SCAN", "program": "dft", "energy_above_hull_meV_per_atom": 125, "magnetic_order": "none"}, "notes_on_the_results": {"notes": ["By Löwdin's projections in the DFT code, Au1's d orbitals hold 9.70 electrons, and dxy + dx²−y² − (dxz + dyz)/2 − dz² is +0.01, with z along the axis of Vzz; Au2's d orbitals hold 9.69 electrons, and dxy + dx²−y² − (dxz + dyz)/2 − dz² is −0.03, with z along the axis of Vzz. These counts move charge from anions to cations, so they compare only between sites with like neighbours, and to about 0.03 electron. A positive imbalance makes Vzz more positive, but uneven p orbitals, which aren't counted, often outweigh it.", "The gradient at Au1 and Au2 is less sure than the known error says. Those of linear gold(I) were 11 to 38% too small, and those of square-planar gold(III) up to 1.9 mm/s off, most of all where the measured one is near zero.", "At Cu, Ga and Sb, a coarser mesh of k-points may change the gradient by up to a quarter, or by 0.04 × 10²¹ V/m² where it is small."]}, "run_times": {"this_property": ["r²SCAN single point with electric field gradients (8 atoms, 3,200 k-points): 78 s on 4 vCPUs (Intel Xeon).", "r²SCAN single point with electric field gradients on a coarser k-mesh as a check (8 atoms, 1,350 k-points): 77 s on 4 vCPUs (Intel Xeon).", "r²SCAN single point (8 atoms, 722 k-points): 49 s on 4 vCPUs (Intel Xeon).", "Together these used 14 vCPU-minutes."]}}